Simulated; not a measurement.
{"formula": "WSi2", "space_group": "I4/mmm", "property": "relaxed structure and ground state", "method": {"name": "SCAN", "program": "VASP 6.6.1", "in_general": "The crystal is relaxed with density functional theory in VASP, a plane-wave PAW code, using SCAN, a meta-GGA functional, with spin. DFT starts from a learned potential's guess (PET-MAD or PET-OMat) where that lies near the starting structure, and from the starting structure too where the guess goes far. A few collinear magnetic orders are tried wherever a moment survives, and the relaxation keeps the starting symmetry unless such an order lowers it. All this is at 0 K, for perfectly ordered crystals, without zero-point energy, spin–orbit coupling, a Hubbard U or long-range dispersion forces. VASP gives the energies, forces and stresses, and our own optimiser moves the atoms and the cell, with the stress corrected for the finite cutoff."}, "values": {"volume_Å3_per_atom": 13.3, "density_g_per_cm3": 9.99, "formation_energy_eV_per_atom": -0.28, "band_gap_eV": 0.0, "magnetic_order": "none"}, "structure": {"cell": {"a": 3.198, "c": 7.804}, "sites": [["W", "2a", 0, 0, 0], ["Si", "4e", 0, 0, 0.3351]], "relaxed_in": "SCAN", "starting_structure": "a measured one from the Crystallography Open Database", "before_relaxation": {"space_group": "I4/mmm", "cell": {"a": 3.214, "c": 7.83}, "sites": [["W", "2a", 0, 0, 0], ["Si", "4e", 0, 0, 0.3347]]}}, "measured": ["Measured at an unlisted temperature: a = 3.214 Å and c = 7.830 Å (Materials Research Society Symposia Proceedings 646 N4.3.1, 2001; COD 1532195). The relaxed volume is 1.3% smaller. In the measured cell, the relaxed fractional coordinates put every atom within 0.01 Å of its measured place."], "notes_on_the_results": {"notes": ["Relaxed WSi₂: space group I4/mmm, 3 atoms in the primitive cell, 13.30 Å³ per atom, 9.99 g/cm³", "Neighbours: W has 10 Si (8 at 2.60 and 2 at 2.61 Å) and 4 W at 3.20 Å. Si has 5 Si (1 at 2.57 and 4 at 2.62 Å) and 5 W (4 at 2.60 and 1 at 2.61 Å).", "Formation energy: −0.280 eV per atom, from bcc W (space group Im-3m) and Si (space group Fd-3m).", "Magnetism: no moments. No lower state came from starting with parallel spins.", "Band gap (SCAN): none, so it is a metal. Its electrons could fill whole bands, but these overlap the next by at least 1.24 eV. The density of states at the Fermi level, averaged over about 0.1 eV, is 0.06 per eV per atom."]}, "run_times": {"this_calculation": ["VASP, SCAN single point, 3 runs (3 atoms, light settings): from 42 s (576 k-points) to 5.5 min (576 k-points, spin-polarised) on 4 vCPUs (AMD EPYC), summing to 8.0 min.", "The learned potential PET-OMat, finite-difference Hessian to precondition DFT's relaxation, 2 runs (3 atoms): 9 to 12 s each on 4 vCPUs (AMD EPYC).", "VASP, SCAN relaxation (3 atoms, 512 k-points, 4 steps): 3.3 min on 4 vCPUs (AMD EPYC).", "VASP, SCAN relaxation (3 atoms, 3,087 k-points, 3 steps): 3.4 min on 16 vCPUs (AMD EPYC).", "VASP, SCAN single point with band energies (3 atoms, 1,125 k-points, bands at 284 k-points): 4.3 min on 4 vCPUs (AMD EPYC).", "Together these used 2.0 vCPU-hours."]}}